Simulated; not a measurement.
{"material": "Pm-3n W(100) on Cmcm TiSi₂(010)", "family": "joints between two conductors", "design": {"substrate": "TiSi2 Cmcm", "film": "W Pm-3n", "fit": 1}, "method": "One abrupt interface between two stoichiometric slabs in vacuum, at 0 K, with the film strained to the substrate. Indices are on the axes of each space group's standard setting. Each crystal was relaxed beforehand in r²SCAN+rVV10 in VASP. The learned potential PET-MAD ranked its faces and endings, and with D3 chose the arrangement, and but for magnetic metals and some other magnets set the film's thinning and inner displacements and each slab's far face, which DFT holds as they are. r²SCAN+rVV10 in our DFT code (PAW, 480 eV, dipole correction) relaxed up to 6 Å on each side of the interface, and the same atoms of each slab alone, for up to three pairs of endings. The values are those of the pair with the highest work of separation less the cost of its two cuts, which is the potential's less what the bare slabs gain in DFT.", "check_against_measurements": {"summary": "The works were compared with published values for 30 pairs. The 6 pairs of solid elements, whose values rest on estimated surface energies, were 0.27 J/m² off (root mean square), but the 24 of a metal on a carbide, nitride or boride, mostly measured as liquid drops and then raised by 28% (the median by which the solid metals' calculated surface energies exceed their liquids' measured surface tensions), were 1.3 J/m² too high on average, and their differences hardly beat predicting none (1.15 against 1.26 J/m²). The work functions of 41 faces, nearly all of elements, were 0.31 eV off, and 0.11 eV too low on average. Works between other compounds, and the distance, are unchecked. About a fifth of the library was added after this comparison: most of its magnets, ordered alloys and semimetals, every crystal of over 24 atoms, and those with Pr, Nd or a noble gas.", "properties": {"work of separation": {"bar": "missed, with an error in a change of 1.18 J/m², against a bar of 0.45 and 1.44 for predicting no change", "least_change_taken_as_resolved": "1.45 J/m²"}, "contact potential": {"bar": "missed, with an error in a change of 0.41 eV, against a bar of 0.30 and 0.82 for predicting no change", "least_change_taken_as_resolved": "0.45 eV"}}}, "warnings": ["Nothing tests how far the two crystals would react in time, or whether this interface could be grown. Other faces, endings or oxygen contents can give very different values."], "substrate": {"formula": "TiSi2", "space_group": "Cmcm", "lattice_lengths_A": [3.522, 13.501, 3.563], "face": "(010)", "cells_in_the_ending": 1, "outer_planes_before_relaxing": "Si, Ti at 0.6 Å, Si₂ at 2.6 Å", "on_the_relaxed_bare_face": "each element's outermost atom lies at a depth of 0.0 Å for Si and 0.5 Å for Ti", "bare_work_function_eV": 4.17}, "film": {"formula": "W", "space_group": "Pm-3n", "lattice_lengths_A": [5.037, 5.037, 5.037], "face": "(100)", "cells_in_the_ending": 1, "outer_planes_before_relaxing": "W₃, W at 1.3 Å, W₃ at 2.5 Å", "note": "The lattice lengths are the unstrained crystal's, and the bare levels the strained film's.", "bare_work_function_eV": 5.16}, "fit": "1 cell of W(100) on 2 of TiSi₂(010), with [001] along [10-1], in 25.1 Å² and 44 atoms; the film is strained by +0.1% and −1.1% in the plane and +0.4% along its normal", "values": {"work_of_separation_J_per_m2": 5.36, "shortest_distance_across_A": 2.48, "contact_potential_eV": 0.99}, "standard_errors": {"work_of_separation_J_per_m2": 0.06, "contact_potential_eV": 0.56, "shortest_distance_across_A": 0.05}, "definitions": {"work_of_separation_J_per_m2": "The energy to part the interface into two relaxed slabs, with the film still strained.", "shortest_distance_across_A": "The shortest distance between an atom of the substrate and one of the film.", "contact_potential_eV": "The film's work function less the substrate's, on the bare faces that join.", "standard_errors": "Rough allowances for tied endings, a field in a slab, charge in r²SCAN's bands or a semimetal's gap on the k-mesh. They aren't statistical, and leave out the method's own error."}, "search": ["the learned potential PET-MAD, with D3's dispersion, relaxed 48 placings of 6 pairs of endings, and has a work of separation of 5.68 J/m² for this one", "TiSi₂ ends, before relaxing and in one cell of its face, in Si, Ti at 0.6 Å, Si₂ at 2.6 Å", "W ends, before relaxing and in one cell of its face, in W₃, W at 1.3 Å, W₃ at 2.5 Å"], "other_endings": ["in the same DFT with TiSi₂ ending in Si₂, Ti at 2.0 Å, Si at 2.6 Å, which ranks 0.13 J/m² behind: contact potential −0.14 eV and work of separation 5.34 J/m², with a bare work function of 5.30 eV for TiSi₂ and W–Si nearest across (its joined cell's furthest atom, of W, moved 0.22 Å)", "in the same DFT with TiSi₂ ending in Ti, Si at 0.6 Å, Si at 2.2 Å, Ti at 2.8 Å, which ranks 0.23 J/m² behind: contact potential +1.22 eV and work of separation 5.25 J/m², with a bare work function of 3.94 eV for TiSi₂ and W–Si nearest across (its joined cell's furthest atom, of Si, moved 0.25 Å)", "another pair of endings ties with the first, in this ranking or in the potential's alone, so its values could have come first"], "bonding": "shortest distance across 2.48 Å (W–Si, the film's atom first); contacts within 1.17 times their covalent radii and 0.7 Å of both atoms' shortest: W–Si 31.9 per nm² at 2.48–3.01 Å, W–Ti 15.9 per nm² at 2.72–3.24 Å", "structure": {"cell_A": [[3.522, 3.563, 0.0], [-3.522, 3.563, 0.0], [0.0, 0.0, 38.4]], "symbols": "Si Ti Si Si Ti Si Si Ti Si Si Ti Si Si Ti Si Si Ti Si Si Ti Si Si Ti Si W W W W W W W W W W W W W W W W W W W W", "substrate_atoms": 24, "positions_from_the_learned_potential_A": [[-1.76, 4.45, 6.78], [0.0, 2.67, 7.37], [0.0, 0.89, 9.32], [1.76, 2.67, 9.35], [-1.76, 4.45, 11.34], [0.0, 2.67, 11.91], [-0.0, 4.45, 13.49], [1.76, 2.67, 14.1], [-1.76, 4.44, 16.05], [-0.0, 2.66, 16.05], [0.02, 0.88, 18.07], [1.76, 2.68, 18.44], [1.76, 4.45, 6.78], [0.0, 6.23, 7.37], [0.0, 4.46, 9.32], [-1.76, 2.67, 9.35], [1.76, 4.45, 11.34], [0.0, 6.24, 11.91], [-0.0, 0.89, 13.49], [-1.76, 2.67, 14.06], [1.78, 4.46, 16.03], [0.01, 6.24, 16.07], [0.04, 4.4, 17.97], [-1.87, 2.76, 19.05], [-2.5, 3.42, 31.62], [-0.74, 5.2, 30.65], [1.9, 4.3, 30.42], [0.14, 2.53, 30.41], [-2.5, 3.41, 29.23], [-0.74, 1.63, 27.96], [0.14, 4.31, 27.98], [1.9, 2.51, 27.98], [-2.5, 3.41, 26.69], [-0.74, 5.19, 25.45], [1.9, 4.3, 25.45], [0.14, 2.52, 25.45], [-2.51, 3.41, 24.15], [-0.75, 1.64, 22.96], [0.14, 4.3, 22.96], [1.91, 2.51, 22.94], [-2.51, 3.42, 21.53], [-0.73, 5.18, 20.42], [1.9, 4.3, 20.54], [0.15, 2.52, 20.55]], "relaxed_positions_A": [[-1.76, 4.45, 6.78], [0.0, 2.67, 7.37], [0.0, 0.89, 9.32], [1.76, 2.67, 9.35], [-1.76, 4.45, 11.34], [0.0, 2.67, 11.91], [0.0, 4.45, 13.49], [1.76, 2.67, 14.08], [-1.76, 4.44, 16.08], [-0.0, 2.66, 16.08], [0.0, 0.9, 18.09], [1.76, 2.68, 18.55], [1.76, 4.45, 6.78], [0.0, 6.23, 7.37], [0.0, 4.46, 9.32], [-1.76, 2.67, 9.35], [1.76, 4.45, 11.34], [0.0, 6.24, 11.91], [0.0, 0.89, 13.49], [-1.76, 2.68, 14.06], [1.77, 4.46, 16.07], [0.01, 6.24, 16.09], [0.03, 4.41, 18.0], [-1.86, 2.76, 19.11], [-2.51, 3.42, 31.74], [-0.74, 5.21, 30.78], [1.89, 4.3, 30.54], [0.14, 2.54, 30.54], [-2.51, 3.42, 29.35], [-0.74, 1.64, 28.08], [0.13, 4.32, 28.1], [1.9, 2.52, 28.1], [-2.51, 3.42, 26.81], [-0.75, 5.2, 25.57], [1.9, 4.31, 25.57], [0.14, 2.53, 25.57], [-2.51, 3.42, 24.25], [-0.74, 1.63, 23.08], [0.14, 4.3, 23.06], [1.91, 2.51, 23.04], [-2.51, 3.41, 21.66], [-0.71, 5.16, 20.51], [1.92, 4.28, 20.63], [0.17, 2.51, 20.64]], "largest_force_eV_per_A": 0.041}, "run_times": ["structure search with the learned potential PET-MAD and D3 (44 atoms): 151 s on 16 vCPUs (AMD EPYC).", "r²SCAN+rVV10 relaxation of a slab in our DFT code, 7 runs (20 to 44 atoms): 24 to 128 s each on 16 vCPUs (AMD EPYC, Intel Xeon).", "r²SCAN+rVV10 single point of a slab in our DFT code, 7 runs (20 to 44 atoms): 17 to 56 s each on 16 vCPUs (AMD EPYC, Intel Xeon)."]}